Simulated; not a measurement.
{"material": "amorphous SiO₂/largely crystalline HfO₂ with an oxide layer of 75% Pb and 25% Ta", "family": "dipole layers between amorphous silica and largely crystalline hafnia", "design": {"dopant": "Pb", "codopant": "Ta", "share": 25}, "added_cations_1e14_per_cm2": {"Pb": 5.44, "Ta": 1.81}, "method": "Learned potentials made this structure. NEP89 quenched the two films, and PET-MAD relaxed them, and then, with every mass set to 25 u, melted the middle of the stack at 5000 K, held it at 3200 K for 4.5 ps, cooled it to 1400 K in 9 ps and then to 100 K, and relaxed it. r²SCAN at 500 eV (PAW, Γ point, dipole correction) then relaxed it for up to 12 steps, towards 0.12 eV/Å. Atoms tagged 0 stayed where the potentials put them, and those tagged 2 moved as one body. The undoped stacks' and crystalline oxides' values were calculated beforehand in the DFT code, with the same PAW files. A threshold shift is the vacuum step of a blank, which is the same stack with a layer of HfO₂, less this stack's.", "check_against_measurements": "This method missed its check: for six elements, differences between mean shifts were 0.32 V off, where 0.25 was allowed and predicting no change gives 0.44. That supports a large change's direction, and not its size. The other quantities are unchecked. No measured shift was compared for Pb.", "limits": "There is no silicon channel, gate metal or fixed charge, and the layer was put at the interface by hand. The potentials have no explicit long-range electrostatics. PET-MAD's energies favour large dipoles more than r²SCAN's do, so it probably exaggerates differences between layers. The slab's free faces can set its gap. The melt's height is fixed by an assumed volume for each oxide, which the added thickness mostly repeats.", "note": "This is one small glass. Its step scatters from glass to glass by 0.6 to 1.2 V, depending on the layer, so only the mean of many is a prediction. A state's shares are as the DFT code divides it among the atoms, and another division would give other shares.", "zero_of_the_shifts": "The blank only adds HfO₂ to HfO₂, which should shift nothing, yet its vacuum step lies 0.26 ± 0.05 V from that of the stack with no layer, for an unknown cause. So the zero of these shifts is unsure by about that much, and those from the blank were mostly more negative than the measured ones.", "threshold_shift_of_all_cells_V": {"mean": -0.718, "standard_error": 0.073, "cells": 128, "mean_from_the_stack_with_no_layer": -0.453}, "r2SCAN": {"vacuum_step_hafnia_less_silica_eV": -0.098, "slab_gap_eV": 2.655, "highest_filled_state_shares": {"O": 0.7, "Si": 0.02, "Hf": 0.01, "Ta": 0.01, "Pb": 0.26}, "lowest_empty_state_shares": {"O": 0.34, "Si": 0.01, "Hf": 0.0, "Ta": 0.01, "Pb": 0.63}, "threshold_shift_V": -1.743, "largest_force_left_eV_per_angstrom": 0.521, "dopants": {"Pb": {"effective_coordination_number": 3.59, "oxygen_bond_angstrom": 2.38, "share_of_its_oxygens_on_Si": 0.65, "share_of_its_oxygens_on_Hf": 0.35}, "Ta": {"effective_coordination_number": 5.18, "oxygen_bond_angstrom": 1.951, "share_of_its_oxygens_on_Si": 0.09, "share_of_its_oxygens_on_Hf": 0.73}}, "Si_O_Si_bridges": 43, "oxygens_on_one_Si": 10, "O_O_bonds": 0}, "structure_from_the_learned_potentials": {"cell_angstrom": [10.5, 10.5, 30.0], "elements": "O Si O Si O O Si Si O Si O Si O O O O Si O O O O Si Si O O O Si O O O O O Si O O O O Si O O O O Si O O Si Si Si O O O Si O O Si O O O O O O Si Si O O O O O Si Si Si Si O Hf O O Hf O O O Hf Hf O O O Hf O Hf O Hf O O Hf O O O O Hf O O O O O Hf Hf O O Hf Hf O O Hf Hf O Hf O O Hf O O O O O O O O Hf O Hf O Hf O O O O O O Hf O O O Hf Hf Hf Ta Pb O O Pb O O O O Pb Pb O Pb Pb O O O Ta O", "tags": "0011100001111100010101111001100101010111011010111111001101100000000000111122222221121211112122221211111121212222222221211112222111221212111121111111111111111111111", "positions_angstrom": [[10.264, 2.8, 5.544], [2.263, 7.018, 7.089], [3.219, 4.45, 13.26], [8.387, 1.625, 11.261], [4.03, 7.624, 10.901], [3.798, 2.827, 8.334], [10.419, 5.594, 7.584], [8.931, 3.667, 6.053], [3.517, 6.931, 6.086], [5.036, 8.581, 11.766], [5.596, 1.876, 9.917], [4.121, 2.498, 9.854], [7.176, 5.321, 12.448], [5.325, 9.952, 10.91], [2.628, 7.058, 8.669], [5.298, 7.05, 7.909], [6.586, 6.3, 8.502], [9.196, 0.936, 12.487], [7.691, 7.498, 8.567], [8.691, 6.702, 10.763], [1.378, 5.684, 6.905], [8.768, 0.404, 14.028], [9.828, 9.114, 16.168], [9.286, 2.541, 10.143], [0.81, 0.408, 10.982], [4.754, 1.205, 6.392], [3.985, 2.627, 6.729], [7.654, 0.522, 10.314], [1.589, 3.145, 11.528], [5.816, 10.239, 8.363], [1.142, 0.468, 6.174], [4.545, 9.074, 13.189], [9.658, 3.0, 8.614], [2.476, 1.107, 13.008], [2.437, 2.69, 6.181], [9.185, 1.6, 15.07], [10.167, 6.987, 8.361], [7.123, 6.396, 11.293], [4.037, 3.827, 10.76], [10.46, 10.418, 16.92], [7.506, 3.908, 5.267], [1.502, 8.3, 10.674], [6.112, 0.348, 9.834], [3.308, 9.922, 7.484], [9.115, 4.066, 13.504], [5.055, 7.336, 6.322], [0.653, 9.568, 10.087], [9.069, 7.6, 9.412], [6.381, 5.756, 9.999], [7.432, 2.753, 11.924], [9.61, 9.005, 9.97], [2.842, 4.325, 11.745], [1.452, 8.335, 6.581], [1.031, 9.946, 8.581], [2.614, 7.165, 10.298], [3.101, 1.376, 10.405], [5.306, 8.948, 6.099], [2.21, 5.713, 11.017], [6.454, 7.756, 11.796], [5.923, 6.235, 5.457], [10.247, 4.506, 8.766], [1.723, 9.815, 7.159], [6.281, 4.722, 6.028], [6.855, 5.044, 7.517], [4.933, 3.802, 6.1], [8.547, 2.899, 7.436], [9.44, 5.187, 6.363], [0.447, 2.175, 8.029], [0.943, 2.064, 6.46], [4.836, 10.209, 7.057], [1.946, 1.448, 11.563], [7.523, 3.865, 13.155], [7.471, 7.725, 20.616], [9.074, 1.578, 17.161], [0.563, 6.401, 24.67], [0.558, 8.843, 24.731], [9.313, 2.455, 24.309], [2.309, 6.45, 22.711], [4.059, 6.4, 24.668], [2.31, 1.203, 22.727], [2.309, 7.696, 24.3], [0.487, 3.831, 19.25], [6.084, 5.361, 18.974], [9.309, 9.175, 22.918], [0.603, 5.189, 20.968], [5.812, 2.455, 24.309], [4.054, 0.483, 21.007], [5.941, 1.228, 20.629], [4.573, 2.468, 16.275], [2.275, 6.533, 20.514], [5.806, 6.454, 22.71], [3.979, 5.41, 21.059], [0.562, 5.037, 23.193], [2.31, 3.921, 22.912], [7.561, 8.843, 24.733], [0.56, 3.599, 24.728], [7.575, 5.254, 21.095], [9.31, 7.699, 24.302], [2.211, 2.618, 19.023], [6.433, 0.262, 18.95], [7.599, 10.443, 21.106], [7.131, 0.633, 16.547], [0.089, 2.983, 17.019], [7.632, 9.064, 19.107], [4.06, 10.289, 23.209], [0.494, 2.517, 20.85], [9.313, 6.451, 22.714], [9.273, 6.549, 20.573], [7.561, 10.291, 23.212], [5.812, 3.925, 22.914], [7.561, 1.157, 24.686], [2.311, 2.452, 24.309], [0.56, 10.289, 23.21], [9.314, 3.921, 22.91], [7.564, 5.037, 23.191], [0.564, 1.156, 24.686], [4.058, 8.841, 24.73], [9.228, 1.374, 20.659], [4.061, 1.155, 24.685], [2.192, 10.392, 19.031], [7.348, 2.884, 17.508], [3.947, 7.816, 20.273], [5.395, 2.544, 19.181], [5.811, 9.179, 22.922], [7.564, 3.6, 24.724], [5.811, 1.207, 22.727], [5.809, 7.697, 24.3], [7.22, 10.462, 13.899], [3.882, 8.828, 18.455], [9.569, 9.544, 14.586], [4.06, 5.037, 23.192], [2.309, 9.176, 22.918], [0.596, 7.767, 20.919], [9.311, 1.202, 22.728], [7.514, 2.555, 20.804], [7.558, 6.402, 24.664], [0.535, 0.008, 21.055], [2.187, 1.28, 20.548], [5.824, 8.201, 18.621], [8.369, 8.757, 16.85], [4.06, 3.598, 24.725], [7.478, 4.005, 19.318], [0.456, 9.193, 19.476], [5.692, 6.586, 20.438], [5.778, 1.615, 17.494], [4.67, 4.527, 15.18], [9.414, 7.952, 19.061], [1.707, 5.503, 18.626], [2.384, 1.352, 17.092], [1.917, 7.941, 18.775], [9.302, 2.6, 19.027], [4.381, 0.059, 17.43], [6.451, 3.553, 14.264], [10.169, 4.733, 11.59], [6.49, 9.128, 15.603], [9.235, 0.061, 19.075], [0.552, 3.431, 14.892], [4.74, 0.82, 13.418], [0.398, 7.869, 16.351], [9.233, 5.114, 19.101], [1.749, 5.338, 15.852], [1.776, 6.708, 17.047], [3.457, 7.547, 16.882]]}, "structure_after_r2SCAN": {"cell_angstrom": [10.5, 10.5, 30.0], "elements": "O Si O Si O O Si Si O Si O Si O O O O Si O O O O Si Si O O O Si O O O O O Si O O O O Si O O O O Si O O Si Si Si O O O Si O O Si O O O O O O Si Si O O O O O Si Si Si Si O Hf O O Hf O O O Hf Hf O O O Hf O Hf O Hf O O Hf O O O O Hf O O O O O Hf Hf O O Hf Hf O O Hf Hf O Hf O O Hf O O O O O O O O Hf O Hf O Hf O O O O O O Hf O O O Hf Hf Hf Ta Pb O O Pb O O O O Pb Pb O Pb Pb O O O Ta O", "tags": "0011100001111100010101111001100101010111011010111111001101100000000000111122222221121211112122221211111121212222222221211112222111221212111121111111111111111111111", "positions_angstrom": [[10.264, 2.8, 5.544], [2.263, 7.018, 7.089], [3.125, 4.562, 13.162], [8.397, 1.535, 11.145], [4.012, 7.536, 10.849], [3.798, 2.827, 8.334], [10.419, 5.594, 7.584], [8.931, 3.667, 6.053], [3.517, 6.931, 6.086], [4.998, 8.451, 11.755], [5.512, 1.779, 10.015], [4.073, 2.462, 9.858], [7.542, 5.135, 12.326], [5.455, 9.73, 10.86], [2.628, 7.058, 8.669], [5.298, 7.05, 7.909], [6.586, 6.3, 8.502], [9.112, 0.654, 12.305], [7.691, 7.498, 8.567], [8.697, 6.711, 10.767], [1.378, 5.684, 6.905], [8.615, -0.246, 13.62], [9.659, 8.225, 15.436], [9.268, 2.486, 10.108], [0.748, 0.418, 10.954], [4.754, 1.205, 6.392], [3.985, 2.627, 6.729], [7.657, 0.495, 10.149], [1.478, 3.159, 11.513], [5.816, 10.239, 8.363], [1.142, 0.468, 6.174], [4.363, 8.994, 13.1], [9.658, 3.0, 8.614], [2.388, 1.101, 12.955], [2.437, 2.69, 6.181], [8.731, 0.818, 14.857], [10.167, 6.987, 8.361], [7.161, 6.284, 11.283], [3.958, 3.798, 10.744], [10.227, 9.201, 16.641], [7.506, 3.908, 5.267], [1.494, 8.307, 10.673], [6.099, 0.281, 9.841], [3.308, 9.922, 7.484], [8.957, 3.763, 13.764], [5.055, 7.336, 6.322], [0.637, 9.567, 10.08], [9.073, 7.59, 9.408], [6.396, 5.708, 9.984], [7.421, 2.555, 11.941], [9.603, 9.0, 9.958], [2.723, 4.327, 11.664], [1.452, 8.335, 6.581], [1.031, 9.946, 8.581], [2.573, 7.147, 10.281], [3.012, 1.365, 10.368], [5.306, 8.948, 6.099], [2.115, 5.706, 10.936], [6.319, 7.464, 11.968], [5.923, 6.235, 5.457], [10.247, 4.506, 8.766], [1.723, 9.815, 7.159], [6.281, 4.722, 6.028], [6.855, 5.044, 7.517], [4.933, 3.802, 6.1], [8.547, 2.899, 7.436], [9.44, 5.187, 6.363], [0.447, 2.175, 8.029], [0.943, 2.064, 6.46], [4.836, 10.209, 7.057], [1.859, 1.486, 11.515], [7.433, 3.669, 13.14], [6.72, 6.945, 20.285], [8.228, 0.87, 16.84], [-0.23, 5.635, 24.146], [-0.235, 8.077, 24.208], [8.519, 1.689, 23.785], [1.515, 5.684, 22.188], [3.265, 5.634, 24.145], [1.516, 0.437, 22.204], [1.516, 6.93, 23.777], [-0.183, 3.034, 18.757], [5.288, 4.525, 18.438], [8.516, 8.409, 22.395], [-0.167, 4.434, 20.476], [5.018, 1.689, 23.786], [3.258, -0.308, 20.582], [5.077, 0.481, 20.096], [4.169, 1.494, 15.469], [1.527, 5.757, 19.996], [5.013, 5.688, 22.187], [3.226, 4.623, 20.536], [-0.231, 4.271, 22.67], [1.516, 3.155, 22.388], [6.767, 8.077, 24.21], [-0.233, 2.833, 24.204], [6.806, 4.47, 20.557], [8.516, 6.933, 23.778], [1.496, 1.827, 18.604], [5.402, -0.682, 18.531], [6.833, 9.68, 20.55], [6.536, -0.342, 16.244], [-0.54, 2.148, 16.761], [6.812, 8.356, 18.9], [3.267, 9.523, 22.686], [-0.275, 1.737, 20.383], [8.519, 5.685, 22.191], [8.575, 5.849, 20.04], [6.768, 9.525, 22.688], [5.018, 3.159, 22.391], [6.768, 0.391, 24.163], [1.517, 1.686, 23.786], [-0.233, 9.523, 22.687], [8.52, 3.155, 22.386], [6.77, 4.271, 22.667], [-0.23, 0.39, 24.162], [3.265, 8.075, 24.206], [8.461, 0.652, 20.147], [3.268, 0.389, 24.161], [1.586, 9.586, 18.594], [6.568, 2.005, 17.096], [3.177, 7.031, 19.76], [4.386, 1.575, 18.52], [5.018, 8.413, 22.398], [6.77, 2.834, 24.201], [5.017, 0.441, 22.204], [5.016, 6.931, 23.777], [7.139, 9.674, 13.44], [3.263, 7.978, 17.927], [9.72, 9.048, 13.977], [3.266, 4.271, 22.669], [1.516, 8.41, 22.395], [-0.13, 6.986, 20.229], [8.518, 0.436, 22.205], [6.656, 1.774, 20.204], [6.765, 5.636, 24.141], [-0.303, -0.782, 20.432], [1.41, 0.476, 20.083], [5.181, 7.291, 18.241], [8.171, 7.776, 15.747], [3.266, 2.832, 24.202], [6.815, 3.337, 18.826], [-0.27, 8.466, 18.744], [4.938, 5.778, 19.91], [5.003, 0.648, 16.954], [4.223, 4.011, 15.128], [8.548, 7.329, 18.544], [1.044, 4.708, 18.171], [1.595, 0.39, 16.675], [1.215, 7.182, 18.062], [8.525, 1.981, 18.628], [3.637, -0.86, 16.765], [6.208, 3.561, 14.097], [10.191, 5.18, 12.477], [6.201, 8.242, 14.918], [8.401, -0.551, 18.416], [0.136, 2.431, 14.639], [4.614, 0.762, 13.297], [0.15, 6.901, 15.411], [8.515, 4.468, 18.56], [1.391, 4.311, 15.443], [1.302, 5.793, 16.515], [3.041, 6.498, 16.474]]}, "run_times": ["melt and quench of 2 cells with the learned potential PET-MAD, 64 runs (163 atoms): 2,686 to 6,185 s each on 4 vCPUs (AMD EPYC).", "r²SCAN relaxation, 128 runs (163 atoms): 104 to 767 s each on 16 vCPUs (AMD EPYC, Intel Xeon).", "HSE06 single point, 4 runs (163 atoms): 394 to 766 s each on 16 vCPUs (AMD EPYC, Intel Xeon)."]}